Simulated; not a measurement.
{"series": "on several surfaces: first SiPh(OMe)₃ binds at X–H and loses OMe as MeOH; and in this step H₂O replaces the grafted group's OMe with OH, releasing MeOH", "what_changes": "the surface", "about": "These values are gathered from the members' own records, and the series may have further members that aren't given here. A pair of members is compared in the methods that have both. The methods disagree on it if two put it in opposite orders, each by more than any stated margin, and it's otherwise too close to tell if one is within that margin. Signs are counted likewise. A percentage is null where the mean size is within the margin. Agreement between methods doesn't show that they're right.", "quantities": [{"quantity": "the barrier from the lowest earlier minimum on the surface to the saddle, in eV", "methods_and_checks": ["Plane-wave PAW DFT on slabs in the DFT code, with no zero-point terms. A learned potential proposed the structures, r²SCAN+rVV10 converged them, and any other method is a single point on those. This sort of step missed our check against measurements. Against 4 measured apparent activation energies, of silanes with silica's OH and of water with Al–CH₃, with zero-point terms added, r²SCAN+rVV10 was off by 0.27 eV on average (31% of their mean size), and too low in 2. On the same structures the error was 0.26 eV (30%) in HSE06-D3(BJ), 0.28 eV (33%) in rev-vdW-DF2, 0.48 eV (56%) in RPBE. Of 5 differences over 0.3 eV between those cases, r²SCAN+rVV10 had the right sign in 3, and was off by 0.45 eV (55%) on average. One reference was measured in supercritical CO₂, and one is our slope through two measured rates. No barrier of a metal precursor, or on a nitride, was checked. As a rough test of energies, one molecule's ligand exchanges in r²SCAN+rVV10 released this share of a whole cycle's measured heat, which includes the film's condensation: 72% for Al₂O₃. RPBE has no dispersion term, so can put a state that dispersion binds, as it does a large adsorbed molecule, far too high. The methods' agreement is therefore also counted without it."], "members": [{"member": "amorphous SiO₂ with 4.1 OH per nm²", "note": "Its own record lists a doubt. It lies at whichever site of one amorphous patch its own search chose, so a difference from another member can be that of their sites.", "r²SCAN+rVV10": 1.13, "HSE06-D3(BJ)": 1.24, "rev-vdW-DF2": 1.18, "RPBE": 1.63, "ωB97M-V": 1.24}, {"member": "α-cristobalite SiO₂(101) with 4.9 single silanols per nm²", "note": "Its own record lists a doubt.", "r²SCAN+rVV10": 1.22, "HSE06-D3(BJ)": 1.41, "rev-vdW-DF2": 1.2, "RPBE": 1.41, "ωB97M-V": 1.38}], "agreement": {"margin": 0.03, "all methods but RPBE": {"on_each_member's_sign": {"agree": 2, "disagree": 0}, "on_each_pair's_order": {"agree": 0, "disagree": 0, "too_close_to_tell": 1}}, "all methods": {"on_each_member's_sign": {"agree": 2, "disagree": 0}, "on_each_pair's_order": {"agree": 0, "disagree": 1}}, "HSE06-D3(BJ) against r²SCAN+rVV10": {"on_each_member's_sign": {"agree": 2, "disagree": 0}, "on_each_pair's_order": {"agree": 1, "disagree": 0}, "mean_difference": 0.15, "mean_absolute_difference_as_percent_of_the_mean_size": 12.8, "mean_absolute_difference_in_changes_between_members_as_percent_of_their_mean_size": 88.9}, "rev-vdW-DF2 against r²SCAN+rVV10": {"on_each_member's_sign": {"agree": 2, "disagree": 0}, "on_each_pair's_order": {"agree": 0, "disagree": 0, "too_close_to_tell": 1}, "mean_difference": 0.015, "mean_absolute_difference_as_percent_of_the_mean_size": 3.0, "mean_absolute_difference_in_changes_between_members_as_percent_of_their_mean_size": 77.8}, "ωB97M-V against r²SCAN+rVV10": {"on_each_member's_sign": {"agree": 2, "disagree": 0}, "on_each_pair's_order": {"agree": 1, "disagree": 0}, "mean_difference": 0.135, "mean_absolute_difference_as_percent_of_the_mean_size": 11.5, "mean_absolute_difference_in_changes_between_members_as_percent_of_their_mean_size": 55.6}, "RPBE against r²SCAN+rVV10": {"on_each_member's_sign": {"agree": 2, "disagree": 0}, "on_each_pair's_order": {"agree": 0, "disagree": 1}, "mean_difference": 0.345, "mean_absolute_difference_as_percent_of_the_mean_size": 29.4, "mean_absolute_difference_in_changes_between_members_as_percent_of_their_mean_size": 344.4}}}, {"quantity": "the largest rise on the whole way from the reactants to the products, any desorption included, in eV", "methods_and_checks": ["Plane-wave PAW DFT on slabs in the DFT code, with no zero-point terms. A learned potential proposed the structures, r²SCAN+rVV10 converged them, and any other method is a single point on those. This sort of step missed our check against measurements. Against 4 measured apparent activation energies, of silanes with silica's OH and of water with Al–CH₃, with zero-point terms added, r²SCAN+rVV10 was off by 0.27 eV on average (31% of their mean size), and too low in 2. On the same structures the error was 0.26 eV (30%) in HSE06-D3(BJ), 0.28 eV (33%) in rev-vdW-DF2, 0.48 eV (56%) in RPBE. Of 5 differences over 0.3 eV between those cases, r²SCAN+rVV10 had the right sign in 3, and was off by 0.45 eV (55%) on average. One reference was measured in supercritical CO₂, and one is our slope through two measured rates. No barrier of a metal precursor, or on a nitride, was checked. As a rough test of energies, one molecule's ligand exchanges in r²SCAN+rVV10 released this share of a whole cycle's measured heat, which includes the film's condensation: 72% for Al₂O₃. RPBE has no dispersion term, so can put a state that dispersion binds, as it does a large adsorbed molecule, far too high. The methods' agreement is therefore also counted without it."], "members": [{"member": "amorphous SiO₂ with 4.1 OH per nm²", "note": "Its own record lists a doubt. It lies at whichever site of one amorphous patch its own search chose, so a difference from another member can be that of their sites.", "r²SCAN+rVV10": 1.13, "HSE06-D3(BJ)": 1.24, "rev-vdW-DF2": 1.18, "RPBE": 1.63, "ωB97M-V": 1.24}, {"member": "α-cristobalite SiO₂(101) with 4.9 single silanols per nm²", "note": "Its own record lists a doubt.", "r²SCAN+rVV10": 1.22, "HSE06-D3(BJ)": 1.41, "rev-vdW-DF2": 1.2, "RPBE": 1.41, "ωB97M-V": 1.38}], "agreement": {"margin": 0.03, "all methods but RPBE": {"on_each_member's_sign": {"agree": 2, "disagree": 0}, "on_each_pair's_order": {"agree": 0, "disagree": 0, "too_close_to_tell": 1}}, "all methods": {"on_each_member's_sign": {"agree": 2, "disagree": 0}, "on_each_pair's_order": {"agree": 0, "disagree": 1}}, "HSE06-D3(BJ) against r²SCAN+rVV10": {"on_each_member's_sign": {"agree": 2, "disagree": 0}, "on_each_pair's_order": {"agree": 1, "disagree": 0}, "mean_difference": 0.15, "mean_absolute_difference_as_percent_of_the_mean_size": 12.8, "mean_absolute_difference_in_changes_between_members_as_percent_of_their_mean_size": 88.9}, "rev-vdW-DF2 against r²SCAN+rVV10": {"on_each_member's_sign": {"agree": 2, "disagree": 0}, "on_each_pair's_order": {"agree": 0, "disagree": 0, "too_close_to_tell": 1}, "mean_difference": 0.015, "mean_absolute_difference_as_percent_of_the_mean_size": 3.0, "mean_absolute_difference_in_changes_between_members_as_percent_of_their_mean_size": 77.8}, "ωB97M-V against r²SCAN+rVV10": {"on_each_member's_sign": {"agree": 2, "disagree": 0}, "on_each_pair's_order": {"agree": 1, "disagree": 0}, "mean_difference": 0.135, "mean_absolute_difference_as_percent_of_the_mean_size": 11.5, "mean_absolute_difference_in_changes_between_members_as_percent_of_their_mean_size": 55.6}, "RPBE against r²SCAN+rVV10": {"on_each_member's_sign": {"agree": 2, "disagree": 0}, "on_each_pair's_order": {"agree": 0, "disagree": 1}, "mean_difference": 0.345, "mean_absolute_difference_as_percent_of_the_mean_size": 29.4, "mean_absolute_difference_in_changes_between_members_as_percent_of_their_mean_size": 344.4}}}, {"quantity": "the saddle's energy from the gas, in eV", "methods_and_checks": ["Plane-wave PAW DFT on slabs in the DFT code, with no zero-point terms. A learned potential proposed the structures, r²SCAN+rVV10 converged them, and any other method is a single point on those. This sort of step missed our check against measurements. Against 4 measured apparent activation energies, of silanes with silica's OH and of water with Al–CH₃, with zero-point terms added, r²SCAN+rVV10 was off by 0.27 eV on average (31% of their mean size), and too low in 2. On the same structures the error was 0.26 eV (30%) in HSE06-D3(BJ), 0.28 eV (33%) in rev-vdW-DF2, 0.48 eV (56%) in RPBE. Of 5 differences over 0.3 eV between those cases, r²SCAN+rVV10 had the right sign in 3, and was off by 0.45 eV (55%) on average. One reference was measured in supercritical CO₂, and one is our slope through two measured rates. No barrier of a metal precursor, or on a nitride, was checked. As a rough test of energies, one molecule's ligand exchanges in r²SCAN+rVV10 released this share of a whole cycle's measured heat, which includes the film's condensation: 72% for Al₂O₃. RPBE has no dispersion term, so can put a state that dispersion binds, as it does a large adsorbed molecule, far too high. The methods' agreement is therefore also counted without it."], "members": [{"member": "amorphous SiO₂ with 4.1 OH per nm²", "note": "Its own record lists a doubt. It lies at whichever site of one amorphous patch its own search chose, so a difference from another member can be that of their sites.", "r²SCAN+rVV10": 0.49, "HSE06-D3(BJ)": 0.67, "rev-vdW-DF2": 0.61, "RPBE": 1.53, "ωB97M-V": 0.66}, {"member": "α-cristobalite SiO₂(101) with 4.9 single silanols per nm²", "note": "Its own record lists a doubt.", "r²SCAN+rVV10": 0.41, "HSE06-D3(BJ)": 0.62, "rev-vdW-DF2": 0.48, "RPBE": 1.17, "ωB97M-V": 0.63}], "agreement": {"margin": 0.03, "all methods but RPBE": {"on_each_member's_sign": {"agree": 2, "disagree": 0}, "on_each_pair's_order": {"agree": 0, "disagree": 0, "too_close_to_tell": 1}}, "all methods": {"on_each_member's_sign": {"agree": 2, "disagree": 0}, "on_each_pair's_order": {"agree": 0, "disagree": 0, "too_close_to_tell": 1}}, "HSE06-D3(BJ) against r²SCAN+rVV10": {"on_each_member's_sign": {"agree": 2, "disagree": 0}, "on_each_pair's_order": {"agree": 1, "disagree": 0}, "mean_difference": 0.195, "mean_absolute_difference_as_percent_of_the_mean_size": 43.3, "mean_absolute_difference_in_changes_between_members_as_percent_of_their_mean_size": 37.5}, "rev-vdW-DF2 against r²SCAN+rVV10": {"on_each_member's_sign": {"agree": 2, "disagree": 0}, "on_each_pair's_order": {"agree": 1, "disagree": 0}, "mean_difference": 0.095, "mean_absolute_difference_as_percent_of_the_mean_size": 21.1, "mean_absolute_difference_in_changes_between_members_as_percent_of_their_mean_size": 62.5}, "ωB97M-V against r²SCAN+rVV10": {"on_each_member's_sign": {"agree": 2, "disagree": 0}, "on_each_pair's_order": {"agree": 0, "disagree": 0, "too_close_to_tell": 1}, "mean_difference": 0.195, "mean_absolute_difference_as_percent_of_the_mean_size": 43.3, "mean_absolute_difference_in_changes_between_members_as_percent_of_their_mean_size": 62.5}, "RPBE against r²SCAN+rVV10": {"on_each_member's_sign": {"agree": 2, "disagree": 0}, "on_each_pair's_order": {"agree": 1, "disagree": 0}, "mean_difference": 0.9, "mean_absolute_difference_as_percent_of_the_mean_size": 200.0, "mean_absolute_difference_in_changes_between_members_as_percent_of_their_mean_size": 350.0}}}, {"quantity": "the adsorption energy, in eV", "methods_and_checks": ["Plane-wave PAW DFT on slabs in the DFT code, with no zero-point terms. A learned potential proposed the structures, r²SCAN+rVV10 converged them, and any other method is a single point on those. This sort of step missed our check against measurements. Against 4 measured apparent activation energies, of silanes with silica's OH and of water with Al–CH₃, with zero-point terms added, r²SCAN+rVV10 was off by 0.27 eV on average (31% of their mean size), and too low in 2. On the same structures the error was 0.26 eV (30%) in HSE06-D3(BJ), 0.28 eV (33%) in rev-vdW-DF2, 0.48 eV (56%) in RPBE. Of 5 differences over 0.3 eV between those cases, r²SCAN+rVV10 had the right sign in 3, and was off by 0.45 eV (55%) on average. One reference was measured in supercritical CO₂, and one is our slope through two measured rates. No barrier of a metal precursor, or on a nitride, was checked. As a rough test of energies, one molecule's ligand exchanges in r²SCAN+rVV10 released this share of a whole cycle's measured heat, which includes the film's condensation: 72% for Al₂O₃. RPBE has no dispersion term, so can put a state that dispersion binds, as it does a large adsorbed molecule, far too high. The methods' agreement is therefore also counted without it."], "members": [{"member": "amorphous SiO₂ with 4.1 OH per nm²", "note": "Its own record lists a doubt. It lies at whichever site of one amorphous patch its own search chose, so a difference from another member can be that of their sites.", "r²SCAN+rVV10": -0.65, "HSE06-D3(BJ)": -0.58, "rev-vdW-DF2": -0.57, "RPBE": -0.11, "ωB97M-V": -0.58}, {"member": "α-cristobalite SiO₂(101) with 4.9 single silanols per nm²", "note": "Its own record lists a doubt.", "r²SCAN+rVV10": -0.8, "HSE06-D3(BJ)": -0.8, "rev-vdW-DF2": -0.72, "RPBE": -0.24, "ωB97M-V": -0.75}], "agreement": {"margin": 0.03, "all methods but RPBE": {"on_each_member's_sign": {"agree": 2, "disagree": 0}, "on_each_pair's_order": {"agree": 1, "disagree": 0}}, "all methods": {"on_each_member's_sign": {"agree": 2, "disagree": 0}, "on_each_pair's_order": {"agree": 1, "disagree": 0}}, "HSE06-D3(BJ) against r²SCAN+rVV10": {"on_each_member's_sign": {"agree": 2, "disagree": 0}, "on_each_pair's_order": {"agree": 1, "disagree": 0}, "mean_difference": 0.035, "mean_absolute_difference_as_percent_of_the_mean_size": 4.8, "mean_absolute_difference_in_changes_between_members_as_percent_of_their_mean_size": 46.7}, "rev-vdW-DF2 against r²SCAN+rVV10": {"on_each_member's_sign": {"agree": 2, "disagree": 0}, "on_each_pair's_order": {"agree": 1, "disagree": 0}, "mean_difference": 0.08, "mean_absolute_difference_as_percent_of_the_mean_size": 11.0, "mean_absolute_difference_in_changes_between_members_as_percent_of_their_mean_size": 0.0}, "ωB97M-V against r²SCAN+rVV10": {"on_each_member's_sign": {"agree": 2, "disagree": 0}, "on_each_pair's_order": {"agree": 1, "disagree": 0}, "mean_difference": 0.06, "mean_absolute_difference_as_percent_of_the_mean_size": 8.3, "mean_absolute_difference_in_changes_between_members_as_percent_of_their_mean_size": 13.3}, "RPBE against r²SCAN+rVV10": {"on_each_member's_sign": {"agree": 2, "disagree": 0}, "on_each_pair's_order": {"agree": 1, "disagree": 0}, "mean_difference": 0.55, "mean_absolute_difference_as_percent_of_the_mean_size": 75.9, "mean_absolute_difference_in_changes_between_members_as_percent_of_their_mean_size": 13.3}}}, {"quantity": "the reaction energy, in eV", "methods_and_checks": ["Plane-wave PAW DFT on slabs in the DFT code, with no zero-point terms. A learned potential proposed the structures, r²SCAN+rVV10 converged them, and any other method is a single point on those. This sort of step missed our check against measurements. Against 4 measured apparent activation energies, of silanes with silica's OH and of water with Al–CH₃, with zero-point terms added, r²SCAN+rVV10 was off by 0.27 eV on average (31% of their mean size), and too low in 2. On the same structures the error was 0.26 eV (30%) in HSE06-D3(BJ), 0.28 eV (33%) in rev-vdW-DF2, 0.48 eV (56%) in RPBE. Of 5 differences over 0.3 eV between those cases, r²SCAN+rVV10 had the right sign in 3, and was off by 0.45 eV (55%) on average. One reference was measured in supercritical CO₂, and one is our slope through two measured rates. No barrier of a metal precursor, or on a nitride, was checked. As a rough test of energies, one molecule's ligand exchanges in r²SCAN+rVV10 released this share of a whole cycle's measured heat, which includes the film's condensation: 72% for Al₂O₃. RPBE has no dispersion term, so can put a state that dispersion binds, as it does a large adsorbed molecule, far too high. The methods' agreement is therefore also counted without it."], "members": [{"member": "amorphous SiO₂ with 4.1 OH per nm²", "note": "Its own record lists a doubt. It lies at whichever site of one amorphous patch its own search chose, so a difference from another member can be that of their sites.", "r²SCAN+rVV10": 0.08, "HSE06-D3(BJ)": 0.05, "rev-vdW-DF2": 0.08, "RPBE": -0.06, "ωB97M-V": 0.09}, {"member": "α-cristobalite SiO₂(101) with 4.9 single silanols per nm²", "note": "Its own record lists a doubt.", "r²SCAN+rVV10": -0.05, "HSE06-D3(BJ)": -0.04, "rev-vdW-DF2": -0.03, "RPBE": -0.16, "ωB97M-V": -0.03}], "agreement": {"margin": 0.03, "all methods but RPBE": {"on_each_member's_sign": {"agree": 1, "disagree": 0, "too_close_to_tell": 1}, "on_each_pair's_order": {"agree": 1, "disagree": 0}}, "all methods": {"on_each_member's_sign": {"agree": 0, "disagree": 1, "too_close_to_tell": 1}, "on_each_pair's_order": {"agree": 1, "disagree": 0}}, "HSE06-D3(BJ) against r²SCAN+rVV10": {"on_each_member's_sign": {"agree": 2, "disagree": 0}, "on_each_pair's_order": {"agree": 1, "disagree": 0}, "mean_difference": -0.01, "mean_absolute_difference_as_percent_of_the_mean_size": 30.8, "mean_absolute_difference_in_changes_between_members_as_percent_of_their_mean_size": 30.8}, "rev-vdW-DF2 against r²SCAN+rVV10": {"on_each_member's_sign": {"agree": 1, "disagree": 0, "too_close_to_tell": 1}, "on_each_pair's_order": {"agree": 1, "disagree": 0}, "mean_difference": 0.01, "mean_absolute_difference_as_percent_of_the_mean_size": 15.4, "mean_absolute_difference_in_changes_between_members_as_percent_of_their_mean_size": 15.4}, "ωB97M-V against r²SCAN+rVV10": {"on_each_member's_sign": {"agree": 1, "disagree": 0, "too_close_to_tell": 1}, "on_each_pair's_order": {"agree": 1, "disagree": 0}, "mean_difference": 0.015, "mean_absolute_difference_as_percent_of_the_mean_size": 23.1, "mean_absolute_difference_in_changes_between_members_as_percent_of_their_mean_size": 7.7}, "RPBE against r²SCAN+rVV10": {"on_each_member's_sign": {"agree": 1, "disagree": 1}, "on_each_pair's_order": {"agree": 1, "disagree": 0}, "mean_difference": -0.125, "mean_absolute_difference_as_percent_of_the_mean_size": 192.3, "mean_absolute_difference_in_changes_between_members_as_percent_of_their_mean_size": 23.1}}}]}